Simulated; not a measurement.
{"property": "hyperfine couplings of a paramagnetic defect, as ESR and ENDOR would see them", "host": "wurtzite GaN", "formula": "GaN", "defect": "B on a site of Ga next to Mn on a site of Ga", "symbol": "B_Ga–Mn_Ga", "charge": 0, "spin_S": "2", "method": "Every coupling is calculated by DFT, and not measured, in the plane-wave PAW program VASP 6.6.1 (a patched build), with the tensors as in Szász, Hornos, Marsman and Gali (Phys. Rev. B 88, 075202). Each is under its method's name: the screened hybrid HSE06; DD-PBE0, an unscreened hybrid with a share of 1/ε∞ = 0.184 of exact exchange (with ε∞ from r²SCAN in our DFT code); the meta-GGA r²SCAN; or the GGA PBEsol. With less exact exchange a trapped carrier tends to spread further. The cell has 156 sites, on r²SCAN's lattice from our DFT code, with the Γ point alone, a cutoff of 405 eV and the PAW files B, Ga_d_GW, Mn_pv and N. The starting structure and the spin came from an earlier search over sites, shapes and spins, in r²SCAN and HSE06 in our DFT code. HSE06 relaxed it at that spin, aiming at forces under 0.05 eV/Å. Each method was then made self-consistent at that one structure and spin, from HSE06's orbitals. To show the one k-point's error, which is probably smaller in the hybrids, PBEsol was also run on a 2×2×2 Monkhorst–Pack mesh. The contact term includes VASP's perturbative term for the core's polarisation at B, Mn and N, which VASP finds with a GGA's potential in every method. It leaves out the frozen core's polarisation at Ga. No zero-field splitting is given, since this method can't give one for spins on heavier atoms or on separate anions. The calculation is scalar-relativistic, with no spin–orbit coupling, and so has no g shift and no orbital term. It has no vibrations either. Nuclear spins, moments and abundances are from EasySpin's table, after Stone (IAEA INDC(NDS)-0658 and 0650).", "lab_check": "For transition-metal guests' own nuclei, the method missed its check against 28 measured couplings: HSE06's median error in a coupling's size was 39%, with 8 within 30%. DD-PBE0's was 39%, r²SCAN's 51% and PBEsol's 48%. Even the 16 d³ and d⁵ ions of V to Fe, which have little orbital moment, were all too small in size in HSE06, by 30 to 57%. The 5 d⁷ and d⁸ ions of Co, Ni and Cu, whose orbital term is left out, were all too large, by 15 to 216%. For nuclei other than transition-metal guests' own, the method passed its check against 73 measured couplings of 45 centres: HSE06's median error in a coupling's size was 7%, with 65 within 30%. DD-PBE0's was 7%, r²SCAN's 10% and PBEsol's 19%. HSE06's median error in 16 measured quadrupole couplings' sizes was 8%, and 58 of 71 centres had the point group of their source's model. Signs weren't checked, and many of the measured values were read from abstracts or from others' tables. Another 8 measured centres have no finished calculation.", "known_error": "In tests in HSE06 on a few centres, the largest coupling of the atom with the most spin changed by up to 7% in a cell twice as large (5 centres, in SiC, AlN, Si₃N₄ and HfO₂), by up to 3% with a higher cutoff and finer grids (9 centres), and by under 1% when relaxed further (10). In the first two of those tests, weaker couplings changed by up to 11% and 6%. All of those were at the Γ point. For five more centres in smaller cells of InGaZnO₄, In₂O₃ and ZnO, three of them at a mean-value point, the higher cutoff and finer grids changed none by over 4%. In narrower gaps the spin reaches further, and the errors are larger: for Se⁺ in Si, in PBEsol, 512 sites on a mesh changed the nearest Si's coupling by about 20%, and a weaker one by over a factor of two. Each PAW file was tested on a few small radicals or free ions, against all-electron X2C in PySCF in the same functional, with the coupling's operator by our own code. Each isotope below has VASP's error in a for the worst test with s-like spin, and for the worst with pure p or d spin, whose a comes from polarisation alone, where there was such a test. Those errors are percentages of the all-electron HSE06 value, and a positive one lies on the side away from zero. With p or d spin, much of r²SCAN's and PBEsol's difference from HSE06 in a is this error in the core's treatment, so b and the atoms' spins compare the functionals more fairly. The field gradients weren't tested in that way. Quadrupole couplings of B, Zn, Ga, Ge and In may be somewhat off. Searching 61 defects again, with three times the random moves, found a lower state at 7 of their 183 stable charges (4%).", "definitions": "Couplings are for H = S·A·I, with the state's whole spin S, and include the sign of the isotope's magnetic moment. The isotropic part a is the contact term. The axial part b is half of the dipolar principal value of largest size, so an axial tensor has a + 2b along its axis and a − b across it. At g = 2, 28.0 MHz splits a line by 1 mT. Vzz is the electric field gradient's principal value of largest size, and η is |Vxx − Vyy|/|Vzz|. In the methods other than HSE06, b and Vzz are from the principal values whose axes lie nearest to HSE06's. An atom's spin is the net spin, in electrons, of all the space that is nearer to it than to any other atom, so a vacancy's is shared among its neighbours. The parts by angular momentum are those within its PAW sphere, which misses much of a diffuse orbital and can take in some of a neighbour's. Places are in Å from the defect's middle. They and the axes are in the Cartesian frame of the primitive cell below. A small v is a vacancy.", "notes": ["Spin lies in the d shell of Mn. Except in high-spin d⁵ and octahedral d³, the missing orbital term can change its couplings by up to a factor of three, or even their sign."], "structure_in_HSE06": {"in_words": "One B lies on a 4-fold site of Ga, with 4 N at 1.62 to 1.68 Å. One Mn lies on a 4-fold site of Ga, with 4 N at 1.98 to 2.00 Å. Those two atoms are 3.14 Å apart.", "atoms_as_element_x_y_z_spin": ["B -0.76 -1.37 0.02 0.01", "Mn 0.76 1.37 -0.02 3.85", "N -0.75 0.16 -0.50 -0.02", "N -2.12 -2.15 -0.53 0.00", "N 0.60 -2.15 -0.53 0.00", "N -0.76 -1.36 1.70 0.00", "N 0.87 3.26 -0.60 0.01", "N 0.79 1.44 1.96 0.00", "N 2.43 0.49 -0.67 0.04"]}, "spin_on_all_atoms_by_element": {"HSE06": {"B": 0.01, "Ga": 0.09, "Mn": 3.85, "N": 0.05}, "DD-PBE0": {"B": 0.01, "Ga": 0.09, "Mn": 3.79, "N": 0.1}, "r²SCAN": {"B": 0.01, "Ga": 0.1, "Mn": 3.75, "N": 0.13}, "PBEsol": {"B": 0.02, "Ga": 0.13, "Mn": 3.58, "N": 0.27}, "PBEsol on the mesh": {"B": 0.02, "Ga": 0.14, "Mn": 3.58, "N": 0.27}}, "isotopes": {"⁵⁵Mn": {"I": "5/2", "γ/2π_MHz/T": 10.529, "Q_barn": 0.33, "natural_abundance_percent": 100.0, "tests_on_radicals": {"with pure d spin": {"all_electron_a_in_HSE06_MHz": -291, "VASP's_error_percent": {"HSE06": -9, "r²SCAN": 13, "PBEsol": 0}}}}, "¹¹B": {"I": "3/2", "γ/2π_MHz/T": 13.663, "Q_barn": 0.04059, "natural_abundance_percent": 80.1, "tests_on_radicals": {"with s-like spin": {"all_electron_a_in_HSE06_MHz": 375, "VASP's_error_percent": {"HSE06": 1, "r²SCAN": 2, "PBEsol": 4}}, "with pure p spin": {"all_electron_a_in_HSE06_MHz": -22.0, "VASP's_error_percent": {"HSE06": 99, "r²SCAN": -81, "PBEsol": 5}}, "VASP's_error_in_b_in_HSE06_percent": 2}}, "⁶⁹Ga": {"I": "3/2", "γ/2π_MHz/T": 10.248, "Q_barn": 0.171, "natural_abundance_percent": 60.108, "tests_on_radicals": {"with s-like spin": {"all_electron_a_in_HSE06_MHz": 1783, "VASP's_error_percent": {"HSE06": -1, "r²SCAN": -3, "PBEsol": 0}}, "with pure p spin": {"all_electron_a_in_HSE06_MHz": -310, "VASP's_error_percent": {"HSE06": 22, "r²SCAN": 31, "PBEsol": 5}}, "VASP's_error_in_b_in_HSE06_percent": -2}}, "¹⁴N": {"I": "1", "γ/2π_MHz/T": 3.078, "Q_barn": 0.02044, "natural_abundance_percent": 99.632, "tests_on_radicals": {"with s-like spin": {"all_electron_a_in_HSE06_MHz": 127, "VASP's_error_percent": {"HSE06": 2, "r²SCAN": 13, "PBEsol": 5}}, "with pure p spin": {"all_electron_a_in_HSE06_MHz": 26.2, "VASP's_error_percent": {"HSE06": 6, "r²SCAN": 67, "PBEsol": 22}}, "VASP's_error_in_b_in_HSE06_percent": 3}}}, "about_the_shells": "No symmetry was imposed on the runs. The approximate point group has those of the crystal's operations that keep the nearby atoms within 0.07 Å (0.2 Å in a flexible network, if its bonds match), and the main spins and their couplings within 15%, in HSE06 or on a mesh if one was run. Spins and tensors are averaged over it, since the supercell and its k-point often have less symmetry than the defect. Where they split like nuclei by more than that, the group found is too low. A shell is the nuclei of one element that lie about as far from the defect's middle and whose principal values match within about 5% of the largest, by symmetry or by chance. Its values are their mean, and its place, neighbours and axis are those of one of them. Only the defect's own atoms, those with the most spin and the most strongly coupled are given, and none that lies nearly as close to the defect's image in the next cell. The values are for one frozen structure, whose spin can be gathered on fewer atoms than ESR finds. A real centre that hops or tunnels between like distortions shows their average, and one on another of the host's sites may differ.", "approximate_point_group": "C1", "shells": [{"nucleus": "⁵⁵Mn", "count": 1, "role": "the defect's own and the one with the most spin in HSE06", "place_Å": "0.76 1.37 -0.02", "neighbours": "4 N at 1.98 to 2.00 Å", "spin_on_each_atom": {"HSE06": 3.855, "DD-PBE0": 3.794, "r²SCAN": 3.754, "PBEsol": 3.583, "PBEsol on the mesh": 3.58}, "spin_in_its_sphere_in_HSE06": {"s": 0.027, "p": 0.056, "d": 3.677}, "isotropic_a_MHz": {"HSE06": -95.2, "DD-PBE0": -93.0, "r²SCAN": -68.2, "PBEsol": -81.6, "PBEsol on the mesh": -81.2}, "core's_part_of_a_in_HSE06_MHz": -238, "axial_b_MHz": {"HSE06": 17.1, "DD-PBE0": 17.0, "r²SCAN": 16.0, "PBEsol": 15.9, "PBEsol on the mesh": 15.9}, "principal_values_in_HSE06_MHz": [-124, -101, -61.0], "axis_of_b_in_HSE06": "0.80 -0.46 0.37", "quadrupole_coupling_eQVzz/h_MHz": {"HSE06": -23.2, "DD-PBE0": -21.2, "r²SCAN": -19.7, "PBEsol": -16.4, "PBEsol on the mesh": -16.4}, "η_in_HSE06": 0.38}, {"nucleus": "¹¹B", "count": 1, "role": "the defect's own", "place_Å": "-0.76 -1.37 0.02", "from_the_nearest_atom_with_the_most_spin_Å": 3.14, "neighbours": "4 N at 1.62 to 1.68 Å", "spin_on_each_atom": {"HSE06": 0.013, "DD-PBE0": 0.014, "r²SCAN": 0.015, "PBEsol": 0.016, "PBEsol on the mesh": 0.016}, "spin_in_its_sphere_in_HSE06": {"s": 0.003, "p": 0.007}, "isotropic_a_MHz": {"HSE06": 3.41, "DD-PBE0": 3.49, "r²SCAN": 4.17, "PBEsol": 3.69, "PBEsol on the mesh": 3.99}, "core's_part_of_a_in_HSE06_MHz": -0.21, "axial_b_MHz": {"HSE06": 0.84, "DD-PBE0": 0.84, "r²SCAN": 0.84, "PBEsol": 0.83, "PBEsol on the mesh": 0.83}, "principal_values_in_HSE06_MHz": [5.08, 2.66, 2.48], "axis_of_b_in_HSE06": "0.40 0.91 -0.08", "quadrupole_coupling_eQVzz/h_MHz": {"HSE06": -0.24, "DD-PBE0": -0.24, "r²SCAN": -0.24, "PBEsol": -0.23, "PBEsol on the mesh": -0.23}, "η_in_HSE06": 0.7}, {"nucleus": "⁶⁹Ga", "count": 1, "place_Å": "0.83 3.27 2.61", "from_the_nearest_atom_with_the_most_spin_Å": 3.24, "neighbours": "4 N at 1.94 to 1.96 Å", "spin_on_each_atom": {"HSE06": 0.01, "DD-PBE0": 0.01, "r²SCAN": 0.011, "PBEsol": 0.013, "PBEsol on the mesh": 0.013}, "spin_in_its_sphere_in_HSE06": {"s": 0.003, "p": 0.007, "d": 0.001}, "isotropic_a_MHz": {"HSE06": 14.3, "DD-PBE0": 15.1, "r²SCAN": 17.7, "PBEsol": 18.7, "PBEsol on the mesh": 19.4}, "axial_b_MHz": {"HSE06": 1.15, "DD-PBE0": 1.2, "r²SCAN": 1.24, "PBEsol": 1.39, "PBEsol on the mesh": 1.37}, "principal_values_in_HSE06_MHz": [16.6, 13.5, 12.9], "axis_of_b_in_HSE06": "0.05 0.92 0.38", "quadrupole_coupling_eQVzz/h_MHz": {"HSE06": 3.14, "DD-PBE0": 3.11, "r²SCAN": 3.17, "PBEsol": 2.92, "PBEsol on the mesh": 2.98}, "η_in_HSE06": 0.3}, {"nucleus": "⁶⁹Ga", "count": 1, "place_Å": "2.45 4.19 0.02", "from_the_nearest_atom_with_the_most_spin_Å": 3.28, "neighbours": "4 N at 1.93 to 1.96 Å", "spin_on_each_atom": {"HSE06": 0.011, "DD-PBE0": 0.011, "r²SCAN": 0.013, "PBEsol": 0.014, "PBEsol on the mesh": 0.015}, "spin_in_its_sphere_in_HSE06": {"s": 0.003, "p": 0.005, "d": 0.002}, "isotropic_a_MHz": {"HSE06": 13.8, "DD-PBE0": 14.7, "r²SCAN": 17.1, "PBEsol": 18.5, "PBEsol on the mesh": 19.8}, "axial_b_MHz": {"HSE06": 0.97, "DD-PBE0": 1.01, "r²SCAN": 1.05, "PBEsol": 1.12, "PBEsol on the mesh": 1.1}, "principal_values_in_HSE06_MHz": [15.7, 13.1, 12.5], "axis_of_b_in_HSE06": "0.80 0.50 0.33", "quadrupole_coupling_eQVzz/h_MHz": {"HSE06": 2.12, "DD-PBE0": 2.05, "r²SCAN": 2.04, "PBEsol": 1.75, "PBEsol on the mesh": 1.86}, "η_in_HSE06": 0.6}, {"nucleus": "⁶⁹Ga", "count": 1, "place_Å": "-0.74 4.17 0.03", "from_the_nearest_atom_with_the_most_spin_Å": 3.18, "neighbours": "4 N at 1.95 to 1.96 Å", "spin_on_each_atom": {"HSE06": 0.007, "DD-PBE0": 0.008, "r²SCAN": 0.009, "PBEsol": 0.011, "PBEsol on the mesh": 0.011}, "spin_in_its_sphere_in_HSE06": {"s": 0.003, "p": 0.003, "d": 0.001}, "isotropic_a_MHz": {"HSE06": 12.9, "DD-PBE0": 13.6, "r²SCAN": 15.5, "PBEsol": 16.2, "PBEsol on the mesh": 16.8}, "axial_b_MHz": {"HSE06": 0.72, "DD-PBE0": 0.74, "r²SCAN": 0.71, "PBEsol": 0.82, "PBEsol on the mesh": 0.83}, "principal_values_in_HSE06_MHz": [14.4, 12.6, 11.9], "axis_of_b_in_HSE06": "0.73 -0.68 -0.11", "quadrupole_coupling_eQVzz/h_MHz": {"HSE06": 1.46, "DD-PBE0": 1.57, "r²SCAN": 1.63, "PBEsol": 2.06, "PBEsol on the mesh": 1.96}, "η_in_HSE06": 0.9}, {"nucleus": "⁶⁹Ga", "count": 1, "place_Å": "-0.77 0.45 2.53", "from_the_nearest_atom_with_the_most_spin_Å": 3.12, "neighbours": "4 N at 1.93 to 1.99 Å", "spin_on_each_atom": {"HSE06": 0.009, "DD-PBE0": 0.01, "r²SCAN": 0.011, "PBEsol": 0.013, "PBEsol on the mesh": 0.013}, "spin_in_its_sphere_in_HSE06": {"s": 0.003, "p": 0.006, "d": 0.002}, "isotropic_a_MHz": {"HSE06": 12.2, "DD-PBE0": 12.8, "r²SCAN": 14.8, "PBEsol": 15.7, "PBEsol on the mesh": 16.6}, "axial_b_MHz": {"HSE06": 1.03, "DD-PBE0": 1.07, "r²SCAN": 1.1, "PBEsol": 1.23, "PBEsol on the mesh": 1.23}, "principal_values_in_HSE06_MHz": [14.3, 11.6, 10.7], "axis_of_b_in_HSE06": "0.80 0.51 -0.32", "quadrupole_coupling_eQVzz/h_MHz": {"HSE06": -7.13, "DD-PBE0": -7.14, "r²SCAN": -7.22, "PBEsol": -7.1, "PBEsol on the mesh": -7.01}, "η_in_HSE06": 0.89}, {"nucleus": "⁶⁹Ga", "count": 1, "place_Å": "2.44 0.49 -2.60", "from_the_nearest_atom_with_the_most_spin_Å": 3.2, "neighbours": "4 N at 1.92 to 1.95 Å", "spin_on_each_atom": {"HSE06": 0.009, "DD-PBE0": 0.009, "r²SCAN": 0.01, "PBEsol": 0.012, "PBEsol on the mesh": 0.012}, "spin_in_its_sphere_in_HSE06": {"s": 0.003, "p": 0.004, "d": 0.002}, "isotropic_a_MHz": {"HSE06": 12.2, "DD-PBE0": 13.2, "r²SCAN": 15.0, "PBEsol": 16.8, "PBEsol on the mesh": 17.3}, "axial_b_MHz": {"HSE06": 0.9, "DD-PBE0": 0.94, "r²SCAN": 0.95, "PBEsol": 1.06, "PBEsol on the mesh": 1.06}, "principal_values_in_HSE06_MHz": [14.0, 11.8, 10.9], "axis_of_b_in_HSE06": "-0.07 0.05 1.00", "quadrupole_coupling_eQVzz/h_MHz": {"HSE06": 1.39, "DD-PBE0": 1.29, "r²SCAN": 1.14, "PBEsol": 1.07, "PBEsol on the mesh": 1.14}, "η_in_HSE06": 0.13}, {"nucleus": "¹⁴N", "count": 1, "place_Å": "2.43 0.49 -0.67", "from_the_nearest_atom_with_the_most_spin_Å": 2.0, "neighbours": "3 Ga at 1.92 to 1.94 Å and 1 Mn at 2.00 Å", "spin_on_each_atom": {"HSE06": 0.042, "DD-PBE0": 0.051, "r²SCAN": 0.059, "PBEsol": 0.08, "PBEsol on the mesh": 0.078}, "spin_in_its_sphere_in_HSE06": {"s": 0.003, "p": 0.008}, "isotropic_a_MHz": {"HSE06": 2.42, "DD-PBE0": 2.52, "r²SCAN": 3.67, "PBEsol": 2.57, "PBEsol on the mesh": 2.6}, "core's_part_of_a_in_HSE06_MHz": -0.2, "axial_b_MHz": {"HSE06": -0.64, "DD-PBE0": -0.63, "r²SCAN": -0.66, "PBEsol": -0.61, "PBEsol on the mesh": -0.58}, "principal_values_in_HSE06_MHz": [3.51, 2.6, 1.14], "axis_of_b_in_HSE06": "0.71 -0.32 0.63", "quadrupole_coupling_eQVzz/h_MHz": {"HSE06": -0.96, "DD-PBE0": -0.93, "r²SCAN": -0.92, "PBEsol": -0.85, "PBEsol on the mesh": -0.82}, "η_in_HSE06": 0.29}], "agreement_between_methods": {"about": "Each is against HSE06. The overlap is 1 − Σ|s − s′|/Σ(|s| + |s′|) over all atoms, and is 1 where their spins are the same. The counts and the mean are over the shells above that have a principal value of 5 MHz or more in HSE06, and the mean is of the changes' sizes, in the principal value whose axis lies nearest to that of HSE06's largest.", "DD-PBE0": {"overlap_of_the_atoms'_spins": 0.99, "shells_with_the_same_sign_of_a": "7 of 7", "same_strongest_shell": true, "mean_change_in_the_largest_principal_value_percent": 4}, "r²SCAN": {"overlap_of_the_atoms'_spins": 0.97, "shells_with_the_same_sign_of_a": "7 of 7", "same_strongest_shell": true, "mean_change_in_the_largest_principal_value_percent": 20}, "PBEsol": {"overlap_of_the_atoms'_spins": 0.93, "shells_with_the_same_sign_of_a": "7 of 7", "same_strongest_shell": true, "mean_change_in_the_largest_principal_value_percent": 24}}, "host_crystal": {"space_group": "P6_3mc", "primitive_cell_Å": ["3.1839 0.0000 0.0000", "-1.5920 2.7574 0.0000", "0.0000 0.0000 5.1846"], "supercell_matrix": [[3, -1, 1], [-2, -3, 2], [1, -2, -2]], "nearest_image_Å": 12.6}, "run_times": ["a rough start in PBEsol or PBEsol+U, an HSE06 relaxation, and the couplings in HSE06 and then in the three other methods, and in PBEsol on a mesh, in VASP (156 atoms): 6,192 s on 32 vCPUs (AMD EPYC)."]}